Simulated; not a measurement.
{"material": "amorphous Bi₆₀Zr₄₀ oxide", "family": "optical oxide films and glasses", "design": {"base": "Bi", "second": "Zr", "second_percent": 40, "third": null, "third_percent": 0, "fourth": null, "fourth_percent": 0}, "nominal_atomic_percent": {"Bi": 22.22, "O": 62.96, "Zr": 14.81}, "method": "One cell of this glass, which learned potentials quenched from the melt and DFT then relaxed. One cell's values scatter about the glass's. Springs kept the hot anions from pairing. So fast a quench leaves more disorder than a real glass has, and the composition may really crystallise or unmix. VASP then calculated the cells in r²SCAN+rVV10 at one k-point, without spin. A cell counts as relaxed if no force is over 0.15 eV/Å. A learned potential proposes how the ions follow a strain or a field, and directions in which it slides are pinned. That can leave one cell's modulus a fifth too high. The moduli are Voigt's averages, an upper bound. Neighbours are counted within 1.32 times the cation's usual distance to its three nearest anions, and their means are over the cations. The mean bond length averages each kind of bond's median. The formation energy is from the elements' crystals and molecules, whose runs had their own cutoff and k-meshes, with no correction. The electrons' responses are plain r²SCAN's. The spectrum is of independent electrons on a finer mesh, with the empty bands raised by HSE06's shift. Tauc's line is fitted where α is 30,000 to 200,000 per cm, and no gap is given where it ends well below the cells' lowest transitions. The index is at 633 nm, from ε∞ in a finite field, with that spectrum's dispersion.", "check_against_measurements": {"summary": "Against measurements on dense films and bulk glasses of oxides and oxynitrides, this method's mean error, and its root-mean-square error in a change, were: density 1% low and 5% (45 cases); Young's modulus 18% low and 21% (29 cases); index 1% high and 3% (34 cases); dielectric constant κ 3% low and 37% (76 cases); Tauc gap 13% low and 23% (31 cases, and 1 with no value). Over amorphous materials of all sorts, they were 1% high and 2% for 50 bond lengths, and 1% high and 13% for 53 coordination numbers. No formation energy or thermal conductivity was compared.", "properties": {"density": {"bar": "met", "least_change_taken_as_resolved": "12%"}, "Young's modulus": {"bar": "missed, with an error in a change of 21% (23% among films), against a bar of 11% and 64% for predicting no change", "least_change_taken_as_resolved": "26%"}, "refractive index": {"bar": "missed, with an error in a change of 4.1% among films, against a bar of 3.5% and 19% for predicting no change", "least_change_taken_as_resolved": "7%"}, "dielectric constant κ": {"bar": "missed, with an error in a change of 37% (45% among films), against a bar of 15% and 90% for predicting no change", "least_change_taken_as_resolved": "57%"}, "Tauc gap": {"bar": "missed, with an error in a change of 23%, against a bar of 9% and 39% for predicting no change", "least_change_taken_as_resolved": "26%"}, "mean bond length": {"bar": "missed, with an error in a change of 2.7% among films, against a bar of 2% and 22% for predicting no change", "least_change_taken_as_resolved": "4%"}, "mean coordination number": {"bar": "missed, with an error in a change of 13% (15% among films), against a bar of 10% and 69% for predicting no change", "least_change_taken_as_resolved": "17%"}}}, "atoms_in_the_cell": {"Bi": 22, "O": 61, "Zr": 14}, "density_g_per_cm3": 7.486, "youngs_modulus_gpa": 72.975, "mean_coordination": 5.667, "mean_bond_length_angstrom": 2.216, "formation_energy_ev_per_atom": -2.308, "bulk_modulus_gpa": 55.861, "shear_modulus_gpa": 28.455, "failures": [], "structure_from_the_learned_potential": {"cubic_cell_side_angstrom": 11.613, "positions_angstrom": {"Bi": [[5.996, 2.37, 5.678], [9.728, 2.11, 4.177], [1.911, 8.925, 1.476], [9.086, 4.674, 7.263], [5.843, 4.84, 8.861], [5.707, 9.58, 1.451], [3.746, 3.498, 11.296], [4.263, 11.295, 4.473], [6.566, 1.626, 1.95], [5.003, 0.468, 8.274], [9.911, 8.141, 3.479], [6.033, 5.989, 0.764], [0.562, 5.461, 4.001], [0.871, 5.031, 9.321], [2.957, 2.903, 2.826], [2.599, 2.669, 7.277], [7.031, 5.261, 4.055], [0.302, 9.787, 9.59], [9.192, 7.003, 9.949], [8.535, 3.91, 0.249], [4.408, 8.39, 9.037], [2.779, 0.082, 0.008]], "O": [[3.767, 2.105, 9.002], [1.132, 7.012, 5.921], [3.565, 7.472, 4.73], [6.226, 10.572, 11.2], [5.271, 2.159, 3.586], [8.972, 0.83, 9.769], [6.133, 11.312, 2.613], [8.31, 6.051, 0.155], [9.125, 7.247, 7.529], [11.051, 5.443, 7.792], [10.771, 0.376, 4.788], [3.5, 7.582, 7.323], [8.567, 11.589, 0.735], [10.592, 8.83, 5.432], [2.206, 1.118, 3.589], [10.752, 0.701, 7.803], [8.764, 10.99, 6.251], [0.904, 9.296, 7.317], [8.348, 9.385, 3.047], [1.956, 2.655, 0.762], [3.898, 9.82, 6.106], [2.026, 9.557, 3.598], [3.75, 10.441, 1.397], [5.695, 6.542, 3.106], [4.029, 4.933, 1.428], [2.404, 4.932, 7.874], [6.173, 0.161, 5.534], [4.114, 1.172, 6.444], [4.501, 1.93, 0.841], [8.73, 6.363, 4.172], [7.983, 8.671, 9.754], [10.111, 9.543, 7.982], [7.025, 4.46, 1.926], [6.024, 8.594, 7.718], [9.355, 3.006, 8.498], [7.392, 8.85, 5.635], [0.079, 7.688, 9.273], [0.847, 2.945, 8.98], [5.047, 6.559, 9.776], [7.907, 5.358, 8.969], [8.135, 0.949, 3.587], [2.241, 9.724, 10.735], [9.76, 3.554, 1.905], [1.516, 6.667, 2.614], [8.485, 2.311, 6.065], [4.199, 3.864, 6.45], [5.488, 6.192, 5.999], [10.74, 3.656, 10.993], [5.924, 4.226, 10.909], [1.236, 10.866, 5.505], [5.579, 9.504, 4.077], [1.239, 11.154, 1.329], [3.812, 7.83, 1.54], [11.309, 1.078, 11.34], [6.536, 1.834, 7.971], [11.034, 1.17, 2.372], [2.633, 4.995, 4.439], [7.439, 10.92, 8.497], [11.015, 9.998, 2.572], [10.194, 9.871, 11.078], [0.784, 3.696, 2.829]], "Zr": [[3.58, 6.441, 2.891], [10.978, 10.773, 6.448], [5.372, 8.262, 5.746], [11.156, 7.657, 7.213], [0.76, 11.351, 3.54], [10.465, 11.203, 1.02], [8.102, 9.19, 7.504], [3.432, 5.8, 6.227], [11.518, 2.746, 1.156], [7.477, 10.601, 4.385], [10.76, 1.987, 9.586], [8.127, 10.683, 10.527], [8.496, 0.992, 7.705], [2.118, 8.914, 5.641]]}}, "structure_relaxed_by_dft": {"cubic_cell_side_angstrom": 11.497, "positions_angstrom": {"Bi": [[5.767, 2.464, 5.615], [9.639, 2.194, 4.105], [1.959, 8.707, 1.594], [8.977, 4.824, 7.204], [5.837, 4.819, 8.502], [5.717, 9.31, 1.521], [3.624, 3.144, 10.68], [4.196, 11.252, 4.143], [6.671, 1.508, 1.79], [5.044, 0.004, 7.611], [9.955, 8.084, 3.464], [5.718, 5.807, 0.499], [0.646, 5.3, 4.122], [0.764, 5.045, 9.473], [3.132, 2.826, 2.469], [2.466, 2.609, 7.283], [7.201, 5.049, 3.837], [0.384, 9.69, 9.554], [9.072, 7.112, 10.01], [8.39, 3.942, 0.092], [4.418, 8.339, 9.088], [2.917, 11.374, 11.378]], "O": [[3.532, 1.737, 8.954], [1.142, 6.988, 5.982], [3.531, 7.415, 4.91], [6.06, 10.537, 11.14], [5.17, 1.978, 3.446], [8.754, 0.903, 9.641], [6.129, 11.151, 2.577], [8.166, 6.098, 0.207], [9.053, 7.236, 7.381], [10.922, 5.453, 7.836], [10.741, 0.502, 4.782], [3.183, 7.701, 7.507], [8.397, 0.085, 0.744], [10.585, 8.815, 5.418], [2.331, 0.922, 3.159], [10.689, 0.777, 7.768], [8.707, 10.924, 6.181], [0.904, 9.372, 7.372], [8.383, 9.357, 2.957], [1.885, 2.706, 0.518], [3.991, 9.783, 6.006], [2.055, 9.461, 3.605], [3.74, 10.207, 1.453], [5.698, 6.504, 3.722], [4.077, 4.891, 1.665], [2.234, 4.912, 7.95], [6.095, 0.106, 5.581], [3.943, 1.252, 6.106], [4.388, 1.872, 0.718], [8.906, 6.174, 4.048], [7.702, 8.635, 9.603], [10.024, 9.501, 8.005], [6.879, 4.44, 1.801], [5.936, 8.674, 7.514], [9.166, 3.034, 8.374], [7.447, 8.722, 5.488], [0.166, 7.603, 9.26], [0.856, 2.932, 9.019], [4.793, 6.292, 9.629], [7.928, 5.463, 8.987], [8.06, 0.971, 3.504], [2.522, 9.456, 10.294], [9.507, 3.376, 1.829], [1.587, 6.6, 2.78], [8.322, 2.386, 5.923], [4.175, 3.866, 6.822], [5.328, 6.172, 6.542], [10.599, 3.772, 10.866], [5.802, 4.07, 10.695], [1.304, 10.857, 5.479], [5.587, 9.33, 3.907], [1.161, 10.833, 0.974], [3.931, 7.667, 1.713], [11.037, 1.119, 11.227], [6.32, 1.791, 7.719], [10.976, 1.129, 2.344], [2.715, 4.884, 4.63], [7.255, 10.882, 8.337], [10.994, 9.89, 2.542], [9.874, 9.736, 10.992], [0.763, 3.675, 2.751]], "Zr": [[3.663, 6.291, 3.113], [10.892, 10.756, 6.429], [5.431, 8.101, 5.589], [11.077, 7.623, 7.228], [0.768, 11.258, 3.497], [10.315, 11.08, 0.979], [8.027, 9.127, 7.396], [3.274, 5.851, 6.472], [11.383, 2.753, 1.135], [7.438, 10.498, 4.302], [10.58, 2.016, 9.46], [7.913, 10.644, 10.398], [8.302, 1.114, 7.567], [2.175, 8.916, 5.738]]}}, "run_times": ["melt and quench on the learned potential PET-MAD-S 1.6 (with VASP's single points, to correct its pressure), 6 runs (97 to 100 atoms): 3,203 to 8,148 s each on 4 vCPUs (AMD EPYC, Intel Xeon).", "r²SCAN+rVV10 relaxation in VASP, 6 runs (97 to 100 atoms): 854 to 1,904 s each on 16 vCPUs (AMD EPYC, Intel Xeon).", "r²SCAN response to a field in VASP, 2 runs (97 to 100 atoms): 2,084 to 2,743 s each on 16 vCPUs (AMD EPYC).", "r²SCAN response to a field in VASP (again, by damped steps, as the Born charges had missed their sum rule), 2 runs (97 to 100 atoms): 3,252 to 3,838 s each on 16 vCPUs (AMD EPYC).", "r²SCAN+rVV10 force constants in VASP, 2 runs (97 to 100 atoms): 529 to 682 s each on 16 vCPUs (AMD EPYC, Intel Xeon).", "r²SCAN+rVV10 elastic constants in VASP, 6 runs (97 to 100 atoms): 758 to 1,246 s each on 16 vCPUs (AMD EPYC).", "HSE06 levels in VASP, 4 runs (97 to 100 atoms): 308 to 415 s each on 16 vCPUs (AMD EPYC, Intel Xeon).", "r²SCAN optical spectrum in VASP, 4 runs (97 to 100 atoms): 622 to 1,401 s each on 16 vCPUs (AMD EPYC, Intel Xeon).", "r²SCAN response to a field in VASP, with no result, 2 runs: 6,501 to 10,016 s each on 16 vCPUs (AMD EPYC)."]}